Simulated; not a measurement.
{"material": "amorphous Si₈₀Y₁₄Mg₆ oxynitride with 50% N", "nominal_atomic_percent": {"Mg": 2.4, "N": 29.97, "O": 29.97, "Si": 32.05, "Y": 5.61}, "how_its_cells_were_made": "The learned potential PET-MAD-S 1.6 cooled 6 melts of about 99 atoms (starting temperature 3700 to 4300 K) at 81 to 95 K/ps, with its pressure corrected to DFT's, to 45% of their starting temperature, and then to 300 K in a few ps. VASP, in r²SCAN+rVV10 without spin, then relaxed each glass's atoms and volume at 0 K. Springs kept the hot anions from pairing. So fast a quench leaves more disorder than a real glass has, and the composition may really crystallise or unmix.", "cell": "Number 5 of 6. One cell's values scatter about the glass's.", "atoms_in_the_cell": {"Mg": 3, "N": 29, "O": 29, "Si": 31, "Y": 5}, "structure": {"method": "A learned potential's quench, last relaxed in r²SCAN+rVV10 by our DFT code.", "cubic_cell_side_angstrom": 10.664, "positions_angstrom": {"Mg": [[1.81, 7.29, 4.06], [7.37, 1.86, 3.62], [0.56, 8.69, 0.74]], "N": [[5.36, 5.13, 4.24], [1.6, 7.61, 2.06], [7.62, 0.76, 5.52], [7.68, 3.84, 6.14], [10.56, 10.37, 9.55], [3.43, 3.3, 3.49], [8.74, 5.46, 3.95], [10.27, 7.77, 8.28], [5.45, 1.38, 2.38], [3.44, 1.86, 0.2], [9.67, 9.87, 1.3], [5.88, 2.19, 10.06], [6.59, 9.23, 6.95], [9.67, 9.5, 6.62], [7.27, 6.91, 8.6], [9.84, 1.63, 6.22], [4.91, 4.67, 6.69], [5.29, 9.82, 4.47], [5.09, 4.03, 1.48], [9.66, 4.15, 1.25], [7.47, 1.38, 7.91], [5.74, 2.44, 4.84], [1.02, 2.22, 2.26], [3.2, 0.91, 4.02], [8.24, 9.43, 9.22], [9.07, 6.42, 6.58], [4.09, 6.78, 8.86], [1.13, 3.25, 10.38], [9.35, 2.74, 3.78]], "O": [[5.03, 0.78, 7.03], [2.73, 2.39, 8.28], [3.12, 9.26, 8.95], [7.42, 3.67, 2.44], [7.31, 10.2, 2.69], [9.58, 10.23, 4.05], [8.21, 1.03, 0.02], [7.29, 4.9, 0.08], [6.85, 6.26, 2.2], [10.38, 4.24, 5.82], [2.95, 9.63, 6.07], [2.87, 5.97, 5.35], [3.54, 5.95, 2.4], [7.0, 7.62, 4.62], [8.79, 7.96, 2.87], [2.97, 8.86, 3.6], [4.66, 9.52, 1.89], [1.35, 2.6, 4.95], [1.94, 6.07, 10.56], [3.72, 7.89, 0.56], [8.49, 3.2, 9.4], [0.81, 7.63, 5.68], [2.15, 9.91, 1.14], [3.65, 4.35, 9.62], [9.49, 5.51, 9.43], [1.33, 4.87, 2.11], [1.95, 5.54, 7.93], [4.81, 7.46, 5.93], [5.59, 9.01, 9.51]], "Si": [[2.13, 6.15, 1.53], [6.54, 0.32, 6.82], [8.95, 6.6, 8.34], [5.67, 10.32, 2.8], [10.13, 7.8, 6.53], [8.93, 5.03, 5.63], [2.11, 2.19, 3.5], [4.55, 1.99, 3.79], [7.45, 1.92, 9.54], [9.77, 9.43, 8.38], [2.68, 3.0, 9.84], [5.97, 3.92, 5.49], [8.18, 2.15, 6.55], [2.82, 5.73, 9.27], [6.91, 8.58, 8.57], [4.3, 4.62, 2.91], [9.06, 10.33, 10.46], [8.97, 4.07, 2.86], [8.85, 9.58, 2.72], [4.15, 8.24, 9.73], [3.54, 10.02, 4.64], [8.87, 4.4, 10.41], [0.68, 3.61, 1.3], [5.98, 8.57, 5.47], [6.6, 4.78, 1.56], [4.5, 5.89, 5.51], [10.38, 2.75, 5.08], [4.99, 2.29, 0.85], [9.25, 0.09, 5.56], [7.79, 6.81, 3.44], [3.08, 8.79, 1.87]], "Y": [[2.6, 7.87, 7.14], [4.15, 0.66, 8.9], [1.14, 0.93, 0.45], [5.79, 5.17, 8.8], [2.46, 3.91, 6.6]]}}, "density": {"method": "The volume that VASP's r²SCAN+rVV10 gave after the learned potential's quench.", "known_error": "It was 4% from the measured density (root mean square) in 45 oxide glasses and dense films.", "g_per_cm3": 3.09}, "thermal_conductivity": {"method": "Calculated by the harmonic theory of Allen and Feldman, in r²SCAN+rVV10 without spin, by our plane-wave PAW DFT code. That relaxed the cell's atoms again at its volume, to 0.003 eV/Å, and found its force constants by perturbation theory, at 500 eV and Γ. They were interpolated to 4×4×4 wavevectors, with the long-ranged forces of the Born charges. A mode's diffusivity sums its couplings to the others by the heat flux, and we gave that sum's delta function a Gaussian's standard deviation of 1.6 meV, which is four spacings of the lower half of the modes. The modes have Bose–Einstein statistics, and the structure is frozen at every temperature. Anharmonicity, the long free paths of sound waves, any electrons' heat and a film's interfaces are left out.", "known_error": "It usually reads low, and it failed its check on films. For about 55 bulk oxide glasses at room temperature, it gave a median 0.8 of the measured value, and 0.65 to 1.1 for eight in ten. About a quarter of those were measured as diffusivities, which we multiplied by our own heat capacities. For 19 oxide and nitride films the median was 0.8 too, but that range was 0.5 to 1.6, and it predicted the changes between one laboratory's films no better than assuming none. In–Zn and In–Ga–Zn oxides read 0.45 to 0.75, and no oxide of Hf or Zr could be checked. Other temperatures are nearly unchecked, and the cold values can be much lower still, as Si₃N₄'s was at 100 K.", "at_300_k_w_per_m_k": 0.968, "along_x_y_and_z_at_300_k_w_per_m_k": [0.847, 1.07, 0.985], "by_temperature_w_per_m_k": {"100 K": 0.409, "150 K": 0.612, "200 K": 0.766, "250 K": 0.881, "300 K": 0.968, "400 K": 1.09, "500 K": 1.16, "600 K": 1.21}}, "dielectric_response": {"method": "Perturbation theory in r²SCAN+rVV10 by our DFT code, on a shifted 2×2×2 mesh, with the ions' part from the harmonic modes at Γ. One soft mode can dominate that part in a cell.", "known_error": "These weren't themselves checked against measurements. In 356 oxide cells both constants were a median 2% above those of a method in VASP, whose static constant erred by about 25% against measured oxides. That one was 1.6 to 1.8 times too high for five of nine films with much La or Zr, and only 0.4 to 0.6 of the four highest measured constants, those of Nb₂O₅, SrTa₂O₆, LaLuO₃ and a bismuth borate.", "electronic_dielectric_constant": 3.32, "static_dielectric_constant": 8.11, "mean_born_charges_e": {"Mg": 2.08, "N": -2.25, "O": -1.96, "Si": 3.14, "Y": 3.68}}, "run_times": ["r²SCAN+rVV10 relaxation, perturbation theory with a field and Allen–Feldman sums in our DFT code (97 atoms): 346 s on 16 vCPUs (AMD EPYC)."]}